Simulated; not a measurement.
{"formula": "Gd2Au2Sn", "space_group": "P4/mbm", "property": "Mössbauer parameters", "of": {"nucleus": "119Sn"}, "method": {"name": "r²SCAN", "program": "dft", "known_error": "In our tests its isomer shifts missed 27 measured ones by 0.12 mm/s on average, and its splittings were typically a quarter off, and too large for tin(II)."}, "notes": ["The parameters are for atoms at rest. Velocities are for the γ ray of 23.87 keV. The splitting has the sign of eQVzz, for the excited level's tabulated quadrupole moment Q of −132 mb (Stone, IAEA, INDC(NDS)-0833, 2021).", "The hyperfine field rests on the calculated magnetic order, leaves out its orbital and dipolar parts, and isn't given as a value. At Sb in Pd₂MnSb it was 15% too large (Phys. Rev. C 13, OSTI 7362589).", "The isomer shift is against CaSnO₃ or SnO₂, from the density at the nucleus by a straight line that is fitted to the measured shifts of 27 sites. How well it ranks similar crystals hasn't been tested.", "Spin–orbit coupling is left out, which can move the gradients at and beside Gd, Au and Sn. In our tests it moved some heavy elements' by next to nothing, and Bi's in Bi₂Se₃ by over half.", "The gradients are those of the magnetic state, whose order, uneven filling of the orbitals or slight distortion can give a site a gradient or an asymmetry that the structure's symmetry forbids.", "A range runs over a site's atoms, which the magnetic state makes differ.", "The remaining notes are on the crystal's structure and ground state.", "r²SCAN can choose the wrong magnetic order in a metal."], "caution": "The crystal's structure or ground state is in some doubt; see the notes after the results.", "structure": {"cell": {"a": 7.917, "c": 3.83}, "sites": [["Gd", "4g", 0.1717, 0.6717, 0], ["Au", "4h", 0.3736, 0.8736, 0.5], ["Sn", "2b", 0, 0, 0.5]], "relaxed_in": "r²SCAN", "starting_structure": "a calculated one from the Materials Project"}, "values": {"sites": {"Sn": {"isomer_shift_mm_per_s": 2.0, "quadrupole_splitting_mm_per_s": -0.19, "Vzz_1e21_V_per_m2": {"from": 2.18, "to": 2.31}, "asymmetry": 0, "Vzz_axis": "along c", "contact_hyperfine_field_T": null}}}, "ground_state": {"method": "r²SCAN", "program": "dft", "energy_above_hull_meV_per_atom": 35, "magnetic_order": "antiferromagnetic"}, "notes_on_the_results": {"notes": ["At Sn, a coarser mesh of k-points changes the quadrupole splitting by 0.03 mm/s.", "At Sn the calculation gives a contact hyperfine field of zero.", "By Löwdin's projections, Sn's valence shell holds 1.50 s and 3.01 p electrons, of which the p orbital along the axis of Vzz holds 0.95 electrons, and the two across it 1.03 each on average. These counts move charge from anions to cations, so they compare only between sites with like neighbours, and to about 0.03 electron. In our tests an imbalance of under 0.2 electron followed the gradient poorly. In a few test crystals an s electron was worth about +3.6 mm/s of shift, and a p electron −0.4.", "The remaining notes are on the crystal's structure and ground state.", "In its magnetic order, a distortion shifts atoms by up to 0.01 Å, which is averaged out in the structure that is given."]}, "run_times": {"this_property": ["r²SCAN single point with electric field gradients, 2 runs (20 atoms, spin-polarised): 79 s (256 k-points) and 99 s (384 k-points) on 16 vCPUs (AMD EPYC).", "r²SCAN single point (20 atoms, 256 k-points, spin-polarised): 90 s on 16 vCPUs (AMD EPYC).", "Together these used 71 vCPU-minutes."]}}